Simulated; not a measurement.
{"formula": "LaYGa2O6", "space_group": "Pmc2_1", "property": "refractive index and optical absorption", "method": {"name": "r²SCAN by independent particles, moved to HSE06's gap, without excitons, local fields, phonons or spin–orbit coupling", "program": "dft", "known_error": "In our tests on 54 crystals with direct gaps over 1.2 eV, it missed the refractive index measured below the gap by 3% on average, while Abbe numbers were about a quarter too high, and absorption near the edge was often only half the measured."}, "notes": ["r²SCAN misplaces the f levels of La, so the transitions from or to them are unreliable.", "The remaining notes are on the crystal's structure and ground state.", "The gap in r²SCAN is typically 20 to 30% too narrow, by our tests."], "structure": {"cell": {"a": 7.711, "b": 5.383, "c": 5.522}, "sites": [["La", "2a", 0, 0.2398, 0], ["Y", "2b", 0.5, 0.2626, 0.1002], ["Ga", "4c", 0.2577, 0.2471, 0.5421], ["O", "2a", 0, 0.32, 0.5513], ["O", "2b", 0.5, 0.1486, 0.5058], ["O", "4c", 0.2153, 0.0468, 0.243], ["O", "4c", 0.3063, 0.4565, 0.8335]], "relaxed_in": "r²SCAN", "starting_structure": "a calculated one from the Open Quantum Materials Database"}, "values": {"refractive_index_at_long_wavelengths": 2.02, "electronic_permittivity": 4.07, "refractive_index_at_589_nm": 2.05, "refractive_index_at_589_nm_by_polarisation": {"along a": 2.04, "along b": 2.06, "along c": 2.05}, "birefringence_at_long_wavelengths": 0.019, "birefringence_at_589_nm": 0.02, "abbe_number": 46, "onset_of_direct_absorption_at_1_per_μm_eV": 5.66, "onset_above_band_gap_eV": 0.22, "onset_of_direct_absorption_at_10_per_μm_eV": 6.18, "direct_absorption_at_589_nm_per_μm": 0, "efficiency_of_an_ideal_solar_cell_0.5_μm_thick_by_direct_absorption_percent": 0.0}, "ground_state": {"method": "r²SCAN", "program": "dft", "energy_above_hull_meV_per_atom": 37, "magnetic_order": "none"}, "notes_on_the_results": {"notes": ["Every transition is moved up by 1.01 eV, which makes the least direct gap 5.63 eV, as in HSE06. The band gap in HSE06 is 5.44 eV, and without phonons nothing is absorbed between the two.", "The transition across r²SCAN's least direct gap, at Γ, is allowed: its Kane energy 2|p|²/m is 4.46 eV, as a mean over polarisations (6.6 along a, 0.00 along b and 6.8 along c). That is summed over the 2 transitions within about 0.03 eV of the lowest. Another strong transition lies only 0.12 eV higher, and isn't counted.", "Some polarisation reaches 1 per μm at 5.64 eV, and at 5.76 eV all of them do, a spread of 0.12 eV. By axis, it is first reached at 5.64 eV along a, 5.76 eV along b and 5.66 eV along c.", "Up to 13 eV, the mean ε₂, smoothed by 0.1 eV, has a peak of 6.5 at 9.4 eV.", "The onsets share the error of HSE06's gap. In our tests on crystals other than halides to which it gave 4 to 6 eV, HSE06 missed 14 measured band gaps by 0.4 eV on average, nearly always too narrow, and 28 edges of absorption by as much, either way."]}, "run_times": {"this_property": ["HSE06 single point with band energies (20 atoms, 24 k-points, bands at 4 k-points): 24 s on 16 vCPUs (AMD EPYC).", "r²SCAN single point with independent-particle optics (20 atoms, 72 k-points, 36-point k-mesh for the optics, 172 bands, k·p interpolation between the k-points): 73 s on 4 vCPUs (AMD EPYC).", "r²SCAN single point with independent-particle optics (20 atoms, 72 k-points, 1 k-point for the optics, 69 empty bands): 35 s on 4 vCPUs (AMD EPYC).", "Together these used 14 vCPU-minutes."]}}